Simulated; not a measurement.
{"formula": "Zr2PdZn16", "space_group": "R3m", "property": "plasma frequency and Fermi velocity", "method": {"name": "r²SCAN", "program": "The DFT code and BoltzTraP2 26.3.1", "known_error": "In our tests on 28 metals, its plasma frequencies missed the measured ones by 13% in the median and were mostly too high, most of all in the magnets Fe and FeSn, at 1.7 and 2.6 times the measured."}, "notes": ["BoltzTraP2 interpolated the bands from 663 irreducible k-points. The sums over the Fermi surface are at 300 K, without spin–orbit coupling. The plasma frequency is Drude's, unscreened. All electrons are taken to have one mean free path λ, which isn't calculated. Correlations that make electrons heavier are left out."], "values": {"plasma_frequency_eV": 3.77, "rms_fermi_velocity_1e5_m_per_s": 5.42, "resistivity_times_mean_free_path_1e-16_ohm_m2": 19.8, "lowest_plasma_frequency_eV": 3.71, "highest_plasma_frequency_eV": 3.8, "resistivity_times_mean_free_path_along_best_axis_1e-16_ohm_m2": 19.1, "resistivity_times_mean_free_path_along_worst_axis_1e-16_ohm_m2": 21.3}, "structure": {"cell": {"a": 8.7, "c": 12.776}, "sites": [["Zr", "3a", 0, 0, 0], ["Zr", "3a", 0, 0, 0.3276], ["Pd", "3a", 0, 0, 0.5648], ["Zn", "3a", 0, 0, 0.7689], ["Zn", "9b", 0.163, 0.837, 0.1467], ["Zn", "9b", 0.1657, 0.8343, 0.4961], ["Zn", "9b", 0.1736, 0.8264, 0.8457], ["Zn", "18c", 0.0358, 0.3689, 0.3289]], "relaxed_in": "r²SCAN", "starting_structure": "a calculated one from the Alexandria database"}, "ground_state": {"method": "r²SCAN", "program": "dft", "energy_above_hull_meV_per_atom": 8, "magnetic_order": "none"}, "notes_on_the_results": {"notes": ["The plasma frequency is 3.80 eV in the ab plane and 3.71 along c, with a root mean square of 3.77. On their own k-mesh, these sums have 0.27 states per eV and atom at the Fermi level.", "The resistivity times λ is 19.1 × 10⁻¹⁶ Ω m² in the ab plane and 21.3 along c, with a harmonic mean of 19.8."]}, "run_times": {"this_property": ["r²SCAN single point with band energies, 7 runs (19 atoms, 175 k-points): from 21 s (bands at 44 k-points) to 2.1 min (bands at 663 k-points) on 16 vCPUs (AMD EPYC), summing to 7.3 min.", "BoltzTraP2, band interpolation and Boltzmann transport, 4 runs (19 atoms): from 3 s (4 bands, 44 irreducible k-points) to 5 s (6 bands, 663 irreducible k-points) on 4 vCPUs (Intel Xeon), summing to 14 s.", "Together these used 2.0 vCPU-hours."]}}